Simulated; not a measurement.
{"material": "amorphous Al₈₇Mg₁₃ oxide", "nominal_atomic_percent": {"Al": 35.73, "Mg": 5.34, "O": 58.93}, "how_its_cells_were_made": "The learned potential PET-MAD-S 1.6 cooled 6 melts of about 101 atoms (starting temperature 3100 to 3500 K) at 68 to 77 K/ps, with its pressure corrected to DFT's, to 45% of their starting temperature, and then to 300 K in a few ps. VASP, in r²SCAN+rVV10 without spin, then relaxed each glass's atoms and volume at 0 K. Springs kept the hot anions from pairing. So fast a quench leaves more disorder than a real glass has, and the composition may really crystallise or unmix.", "cell": "Number 6 of 6. One cell's values scatter about the glass's.", "atoms_in_the_cell": {"Al": 36, "Mg": 5, "O": 59}, "structure": {"method": "A learned potential's quench, last relaxed in r²SCAN+rVV10 by our DFT code.", "cubic_cell_side_angstrom": 10.275, "positions_angstrom": {"Al": [[3.93, 1.51, 7.14], [6.58, 0.52, 1.01], [1.5, 4.37, 7.02], [8.22, 6.24, 8.18], [4.53, 9.25, 8.22], [8.72, 2.56, 6.08], [0.92, 1.55, 8.01], [8.81, 5.17, 4.67], [7.87, 3.31, 2.32], [0.67, 2.13, 4.69], [1.97, 6.97, 2.96], [5.63, 6.73, 8.15], [2.51, 6.43, 8.4], [3.55, 3.74, 4.98], [5.94, 5.81, 5.81], [3.52, 6.19, 0.63], [1.8, 3.71, 10.06], [4.71, 2.4, 10.26], [10.16, 6.97, 9.76], [0.88, 7.14, 5.69], [1.21, 10.01, 3.06], [9.11, 3.88, 9.96], [4.59, 3.92, 7.99], [5.68, 5.51, 3.14], [5.44, 2.19, 3.24], [7.67, 8.91, 9.14], [7.49, 1.51, 8.55], [2.17, 9.73, 5.93], [9.52, 8.43, 2.23], [0.5, 4.12, 2.41], [2.74, 2.04, 2.29], [6.3, 5.2, 0.47], [6.53, 0.54, 5.94], [2.03, 9.3, 8.98], [6.45, 7.98, 2.44], [4.06, 7.74, 4.96]], "Mg": [[7.94, 7.76, 5.06], [9.38, 9.86, 6.73], [8.19, 0.43, 3.62], [3.82, 9.36, 1.32], [9.5, 0.71, 0.4]], "O": [[1.27, 0.49, 4.64], [4.39, 2.93, 6.29], [2.18, 5.4, 9.99], [2.53, 0.31, 2.12], [6.24, 1.09, 4.3], [0.82, 8.29, 3.18], [7.75, 4.11, 0.75], [3.6, 9.77, 9.67], [3.12, 4.87, 7.58], [10.05, 1.56, 6.71], [5.13, 0.23, 7.04], [9.5, 5.35, 9.07], [8.89, 2.28, 9.3], [0.77, 0.28, 9.22], [2.3, 0.91, 7.04], [6.33, 3.7, 3.05], [9.17, 4.3, 3.12], [5.09, 1.61, 1.59], [7.13, 5.73, 4.48], [4.64, 5.09, 4.65], [5.73, 9.34, 1.63], [1.19, 3.24, 8.42], [6.19, 1.32, 9.7], [8.0, 8.54, 3.14], [2.95, 2.77, 0.7], [4.12, 6.77, 9.22], [9.95, 10.21, 2.18], [0.26, 3.62, 0.71], [7.96, 9.72, 0.39], [2.94, 8.74, 7.49], [8.96, 7.79, 8.71], [1.74, 3.5, 5.48], [4.68, 5.27, 1.55], [2.42, 6.93, 4.73], [9.14, 2.01, 4.46], [3.93, 2.33, 8.65], [3.76, 2.62, 3.63], [7.39, 6.78, 6.76], [5.3, 7.41, 3.7], [9.67, 6.67, 4.88], [9.13, 4.23, 6.12], [6.77, 6.37, 1.84], [1.42, 7.68, 9.28], [5.31, 4.0, 9.72], [7.78, 1.57, 1.95], [7.86, 9.71, 5.5], [3.49, 9.36, 4.88], [1.17, 2.59, 3.0], [3.05, 7.54, 1.67], [6.88, 6.15, 9.34], [4.91, 7.21, 6.43], [1.63, 5.34, 2.6], [1.11, 6.11, 7.12], [5.78, 5.0, 7.35], [9.76, 7.2, 1.1], [0.66, 8.8, 6.25], [7.22, 2.01, 6.83], [8.09, 10.23, 8.1], [6.03, 8.47, 8.63]]}}, "density": {"method": "The volume that VASP's r²SCAN+rVV10 gave after the learned potential's quench.", "known_error": "It was 4% from the measured density (root mean square) in 45 oxide glasses and dense films.", "g_per_cm3": 3.12}, "thermal_conductivity": {"method": "Calculated by the harmonic theory of Allen and Feldman, in r²SCAN+rVV10 without spin, by our plane-wave PAW DFT code. That relaxed the cell's atoms again at its volume, to 0.003 eV/Å, and found its force constants by perturbation theory, at 500 eV and Γ. They were interpolated to 4×4×4 wavevectors, with the long-ranged forces of the Born charges. A mode's diffusivity sums its couplings to the others by the heat flux, and we gave that sum's delta function a Gaussian's standard deviation of 1.5 meV, which is four spacings of the lower half of the modes. The modes have Bose–Einstein statistics, and the structure is frozen at every temperature. Anharmonicity, the long free paths of sound waves, any electrons' heat and a film's interfaces are left out.", "known_error": "It usually reads low, and it failed its check on films. For about 55 bulk oxide glasses at room temperature, it gave a median 0.8 of the measured value, and 0.65 to 1.1 for eight in ten. About a quarter of those were measured as diffusivities, which we multiplied by our own heat capacities. For 19 oxide and nitride films the median was 0.8 too, but that range was 0.5 to 1.6, and it predicted the changes between one laboratory's films no better than assuming none. In–Zn and In–Ga–Zn oxides read 0.45 to 0.75, and no oxide of Hf or Zr could be checked. Other temperatures are nearly unchecked, and the cold values can be much lower still, as Si₃N₄'s was at 100 K.", "at_300_k_w_per_m_k": 1.52, "along_x_y_and_z_at_300_k_w_per_m_k": [1.49, 1.51, 1.58], "by_temperature_w_per_m_k": {"100 K": 0.598, "150 K": 0.942, "200 K": 1.2, "250 K": 1.39, "300 K": 1.52, "400 K": 1.7, "500 K": 1.8, "600 K": 1.86}}, "dielectric_response": {"method": "Perturbation theory in r²SCAN+rVV10 by our DFT code, on a shifted 2×2×2 mesh, with the ions' part from the harmonic modes at Γ. One soft mode can dominate that part in a cell.", "known_error": "These weren't themselves checked against measurements. In 356 oxide cells both constants were a median 2% above those of a method in VASP, whose static constant erred by about 25% against measured oxides. That one was 1.6 to 1.8 times too high for five of nine films with much La or Zr, and only 0.4 to 0.6 of the four highest measured constants, those of Nb₂O₅, SrTa₂O₆, LaLuO₃ and a bismuth borate.", "electronic_dielectric_constant": 2.82, "static_dielectric_constant": 9.41, "mean_born_charges_e": {"Al": 2.72, "Mg": 2.06, "O": -1.83}}, "run_times": ["r²SCAN+rVV10 relaxation, perturbation theory with a field and Allen–Feldman sums in our DFT code (100 atoms): 354 s on 16 vCPUs (AMD EPYC)."]}